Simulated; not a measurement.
{"formula": "La4Ga2N", "space_group": "C2/m", "property": "plasma frequency and Fermi velocity", "method": {"name": "r²SCAN", "program": "The DFT code and BoltzTraP2 26.3.1", "known_error": "In our tests on 28 metals, its plasma frequencies missed the measured ones by 13% in the median and were mostly too high, most of all in the magnets Fe and FeSn, at 1.7 and 2.6 times the measured."}, "notes": ["BoltzTraP2 interpolated the bands from 6932 irreducible k-points. The sums over the Fermi surface are at 300 K, without spin–orbit coupling, averaged over magnetic domains. The plasma frequency is Drude's, unscreened. All electrons are taken to have one mean free path λ, which isn't calculated. Correlations that make electrons heavier are left out.", "These are the figures of the magnetic order that is given, and can change much with that order."], "caution": "The crystal's structure or ground state is in some doubt; see the notes after the results.", "values": {"plasma_frequency_eV": 2.12, "rms_fermi_velocity_1e5_m_per_s": 2.63, "resistivity_times_mean_free_path_1e-16_ohm_m2": 31.4, "lowest_plasma_frequency_eV": 1.53, "highest_plasma_frequency_eV": 2.83, "resistivity_times_mean_free_path_along_best_axis_1e-16_ohm_m2": 19.6, "resistivity_times_mean_free_path_along_worst_axis_1e-16_ohm_m2": 52.2}, "structure": {"cell": {"a": 13.074, "b": 3.91, "c": 8.958, "beta": 125.59}, "sites": [["La", "4i", 0.0856, 0, 0.343], ["La", "4i", 0.3473, 0, 0.9306], ["Ga", "4i", 0.3859, 0, 0.3391], ["N", "2a", 0, 0, 0]], "relaxed_in": "r²SCAN", "starting_structure": "a calculated one from the Alexandria database"}, "ground_state": {"method": "r²SCAN", "program": "dft", "energy_above_hull_meV_per_atom": 59, "magnetic_order": "antiferromagnetic"}, "notes_on_the_results": {"notes": ["The plasma frequency is 2.83 eV along b, 1.76 at 3° from the normal to the ab plane and 1.53 at 3° from a, with a root mean square of 2.12. On their own k-mesh, these sums have 0.66 states per eV and atom at the Fermi level.", "The resistivity times λ is 19.6 × 10⁻¹⁶ Ω m² along b, 39.2 at 7° from the normal to the ab plane and 52.2 at 7° from a, with a harmonic mean of 31.4.", "The remaining notes are on the crystal's structure and ground state.", "Only some starts reach its moments, and DFT often gives such a metal moments that the real one lacks, so this one's may not be real."]}, "run_times": {"this_property": ["r²SCAN single point with band energies, 20 runs (14 atoms, 288 k-points, spin-polarised): from 2.0 min (bands at 106 k-points) to 4.2 min (bands at 770 k-points) on 16 vCPUs (AMD EPYC), summing to 54 min.", "BoltzTraP2, band interpolation and Boltzmann transport, 4 runs (14 atoms): from 4 s (16 bands, 106 irreducible k-points) to 25 s (18 bands, 2,363 irreducible k-points) on 4 vCPUs (AMD EPYC), summing to 38 s.", "BoltzTraP2, band interpolation and Boltzmann transport (14 atoms, 18 bands, 6,932 irreducible k-points): 2.6 min on 32 vCPUs (AMD EPYC).", "Together these used 16 vCPU-hours."]}}